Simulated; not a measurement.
{"formula": "Cs3Sr2CaCl9", "space_group": "P-3m1", "property": "relaxed structure and formation energy", "method": {"name": "r²SCAN+rVV10", "program": "dft"}, "notes": ["A learned potential took the relaxation's first steps, and DFT finished it. No distortion of lower symmetry was looked for, except any that an order of spins or orbitals brings, so the crystal may be unstable against one.", "The hull is built from a list of measured and predicted phases of these elements, in the same method. Most of those were relaxed by a learned potential and then loosely by DFT, which in a few left the potential's cell as it was.", "A label such as Cs1 counts that element's sites, in the structure's order.", "The formation energy is relative to bcc Cs, fcc Sr (ferromagnetic in r²SCAN+rVV10, unlike the real metal; the moments lower that metal by about 8 meV per Sr atom), fcc Ca and Cl₂ molecules.", "Our list of phases has no other structure of this formula, so none was compared.", "The gap of a halide in r²SCAN+rVV10 is typically 25 to 35% too narrow, by our tests."], "values": {"formation_energy_eV_per_atom": -2.682, "energy_above_hull_meV_per_atom": 24, "cohesive_energy_eV_per_atom": 4.03, "band_gap_eV": 5.84, "gap_is_direct": false, "least_direct_gap_eV": 5.95, "density_g_per_cm3": 3.05, "volume_Å3_per_atom": 33.91, "magnetic_order": "none", "dimensions_of_bonding": 3, "is_polar": false, "nearest_neighbours_Å": {"Ca–Cl": 2.68, "Sr–Cl": 2.81, "Cs–Cl": 3.9}, "neighbours": {"Cs1": "12 Cl (6 at 3.91 and 6 at 3.93 Å) [CsCl₁₂ cuboctahedron]", "Cs2": "12 Cl (3 at 3.90, 6 at 3.91 and 3 at 3.92 Å) [CsCl₁₂ cuboctahedron]", "Sr": "6 Cl at 2.81 Å [SrCl₆ octahedron]", "Ca": "6 Cl at 2.68 Å [CaCl₆ octahedron]", "Cl1": "2 Sr at 2.81 Å (180° apart) and 4 Cs (2 at 3.91 and 2 at 3.92 Å)", "Cl2": "1 Ca at 2.68 Å, 1 Sr at 2.81 Å and 4 Cs (1 at 3.90, 2 at 3.91 and 1 at 3.93 Å)"}, "lowest_mixture_of_other_formulas": [{"formula": "CsSr2Cl5", "space_group": "P2_1/c", "share_of_atoms": 0.533, "formation_energy_eV_per_atom": -2.806, "structure_is_by_analogy": true}, {"formula": "CsCaCl3", "space_group": "Pm-3m", "share_of_atoms": 0.333, "formation_energy_eV_per_atom": -2.691, "structure_is_from": "the Materials Project"}, {"formula": "CsCl", "space_group": "Pm-3m", "share_of_atoms": 0.133, "formation_energy_eV_per_atom": -2.341, "structure_is_from": "the Materials Project"}], "energy_above_that_mixture_meV_per_atom": 24}, "structure": {"cell": {"a": 7.825, "c": 9.592}, "sites": [["Cs", "1a", 0, 0, 0], ["Cs", "2d", "1/3", "2/3", 0.3335], ["Sr", "2d", "1/3", "2/3", 0.8263], ["Ca", "1b", 0, 0, 0.5], ["Cl", "3e", 0.5, 0, 0], ["Cl", "6i", 0.162, 0.838, 0.6606]], "relaxed_in": "r²SCAN+rVV10", "before_relaxation": {"source": "a calculated one from the Alexandria database", "space_group": "P-3m1", "cell": {"a": 7.972, "c": 9.77}, "sites": [["Cs", "1a", 0, 0, 0], ["Cs", "2d", "1/3", "2/3", 0.3331], ["Sr", "2d", "1/3", "2/3", 0.8269], ["Ca", "1b", 0, 0, 0.5], ["Cl", "3e", 0.5, 0, 0], ["Cl", "6i", 0.1622, 0.8378, 0.6606]]}}, "notes_on_the_results": {"notes": ["Through its 6 Cl, Sr shares corners with 3 Sr (Sr–Cl–Sr 180°) and 3 Ca. Through its 6 Cl, Ca shares corners with 6 Sr. That count leaves out Cs.", "No moments survive from a start with parallel spins.", "The band gap is indirect, from A to Γ. The least direct gap lies at Γ."], "on_the_method": {"known_error": "On compounds with a large volume per atom in our tests, it missed measured formation enthalpies by 0.06 eV per atom and volumes by 1.7% on average. Its competing phases and elements may have used any of our builds. Put on one zero, their energies agreed within 0.13 meV per atom in nine of ten, but about one magnetic run in fifty ended in another state."}}, "run_times": {"relaxation_and_ground_state": ["The learned potential PET-MAD, first guess at the structure, which DFT may not use (15 atoms): 10 s on 4 vCPUs (Intel Xeon).", "r²SCAN+rVV10 single point, 2 runs (15 atoms): 10 s (18 k-points, spin-polarised) and 11 s (100 k-points) on 4 vCPUs (AMD EPYC).", "r²SCAN+rVV10 relaxation (15 atoms, 18 k-points, 6 steps): 13 s on 4 vCPUs (AMD EPYC).", "r²SCAN+rVV10 single point with band energies, 2 runs (15 atoms, 18 k-points): 9 s (bands at 44 k-points) and 10 s (bands at 31 k-points) on 16 vCPUs.", "Together these used 8.0 vCPU-minutes."]}}